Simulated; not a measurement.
{"formula": "TiV2Se4", "space_group": "Fdd2", "property": "magnetic ordering temperature, exchange couplings and magnons", "method": {"name": "r²SCAN linear response, with a classical Monte Carlo", "program": "The DFT code and UppASD 6.0.2"}, "notes": ["The spins are turned slightly, with all the electrons free to relax, and the energy is mapped on E = −Σ J e·e over pairs of unit vectors, so a positive J favours parallel spins.", "The model leaves out anisotropy, which can hold a collinear order against a small gain.", "The Curie–Weiss temperature is much rougher than an ordering temperature, and can have the wrong sign where couplings compete.", "A coupling's neighbours are the number of such pairs that an atom of its first site has, on average.", "With the same couplings, quantum spins S would have mean-field and Curie–Weiss temperatures (S + 1)/S times as large as these classical ones.", "The remaining notes are on the crystal's structure and ground state.", "r²SCAN can choose the wrong magnetic order, or give one to a crystal that really has none."], "caution": "Some of these results are doubtful; see the notes after them.", "structure": {"cell": {"a": 11.91, "b": 12.646, "c": 7.482}, "sites": [["Ti", "8a", 0, 0, 0], ["V", "16b", 0.0033, 0.2429, 0.7854], ["Se", "16b", 0.1218, 0.3297, 0.0312], ["Se", "16b", 0.1235, 0.0843, 0.2813]], "relaxed_in": "r²SCAN", "starting_structure": "a calculated one from the Alexandria database"}, "values": {"neel_temperature_K": null, "mean_field_temperature_K": null, "curie_weiss_temperature_K": -204, "model_keeps_the_order": false, "magnon_bandwidth_meV": null, "mean_spins_with_what_they_induce_μB": {"V": 2.71}, "chief_couplings": [{"pair": "V–V", "distance_Å": 3.75, "neighbours": 2, "spins": "opposed", "J_meV": -16.8}, {"pair": "V–V", "distance_Å": 4.68, "neighbours": 2, "spins": "opposed", "J_meV": 8.2}, {"pair": "V–V", "distance_Å": 4.78, "neighbours": 2, "spins": "opposed", "J_meV": -11.0}, {"pair": "V–V", "distance_Å": 4.85, "neighbours": 2, "spins": "parallel", "J_meV": 1.5}, {"pair": "V–V", "distance_Å": 6.04, "neighbours": 1, "spins": "opposed", "J_meV": -13.5}, {"pair": "V–V", "distance_Å": 6.14, "neighbours": 1, "spins": "opposed", "J_meV": 1.6}, {"pair": "V–V", "distance_Å": 7.35, "neighbours": 2, "spins": "parallel", "J_meV": -3.4}, {"pair": "V–V", "distance_Å": 7.35, "neighbours": 2, "spins": "parallel", "J_meV": -0.1}]}, "ground_state": {"method": "r²SCAN", "program": "dft", "energy_above_hull_meV_per_atom": 21, "magnetic_order": "antiferromagnetic"}, "notes_on_the_results": {"notes": ["These values belong to the calculated collinear order, which may well not be the real one, and another order would have others. With no atom moved, an order that alternates from cell to cell lies 1.9 meV per V lower than the order that the search found.", "In this calculation it is an insulator, with a gap of 0.48 eV. That is judged on a k-mesh, between whose points so narrow a gap may close.", "All of one atom's couplings add up to: V +52.7 meV. In such a sum each counts as positive where it favours this order. The model fades them out between 7 and 14 Å, and each sum is of the faded ones, though the chief couplings are given whole. In the model, parallel spins lie 53 meV per spin above this order, with the structure held.", "Cooled in UppASD, the model ends in a spiral or canted state, 3.5 meV per spin below this order. That gain is 11.6% of the cooled state's energy. In that state the V–V pairs at 4.78 Å that are opposed in this order have a mean cosine of −0.31, and the V–V pairs at 7.35 Å that are parallel in this order have a mean cosine of −0.81.", "In a classical Monte Carlo (UppASD) the cooled state orders at 122 K, against 230 K in mean field. Since that state isn't the collinear order that was calculated, neither of its temperatures is given as a value. Couplings from small turns may not hold so far from the calculated order, so they suggest only that turning some spins would lower it.", "The response is on a k-mesh of 125 points, with a smearing of 0.05 eV.", "The remaining notes are on the crystal's structure and ground state.", "The crystal's relaxation began in space group Cc with 14 atoms in the primitive cell, and ended within 0.03 Å of the higher symmetry of space group Fdd2.", "Without a U, the gap in r²SCAN of a compound with moments on an open d shell can be several times too narrow."]}, "run_times": {"this_property": ["r²SCAN single point (14 atoms, 63 k-points, spin-polarised, light settings): 56 s on 4 vCPUs (Intel Xeon).", "r²SCAN single point with exchange couplings (14 atoms, 5×5×5 k-mesh, spin-polarised): 9.2 min on 16 vCPUs (Intel Xeon).", "UppASD, classical Heisenberg Monte Carlo temperature scan with the model's ground state (4 spins and 336 couplings per cell, supercells of some thousands of spins): 3.0 min on 2 vCPUs (AMD EPYC).", "Together these used 2.6 vCPU-hours."]}}